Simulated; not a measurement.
{"formula": "Ba2InTeO6", "space_group": "Fm-3m", "property": "orbital make-up of the electronic states", "method": {"name": "r²SCAN, with Löwdin's projections of the states", "program": "our DFT code", "known_error": "In our tests on 61 crystals, our DFT code and VASP agreed within 0.05 eV on a centre and 1 point on a share nine times in ten, but another choice of orbitals often changes a share by 10 to 60% of itself, and typically moves a centre by 0.1 eV, or by 0.3 for an early metal's d and 0.7 for a metal's p."}, "notes": ["Our DFT code projects the states on free atoms' orbitals, made orthogonal by Löwdin's method, and our own script averages over energy, so counts and shares are approximate.", "A shell's centre is the mean energy of the middle 80% of its filled states, over all its element's atoms, and its marks are the means around their 10% and 90% points. Its count includes its share of the bonds, so a formally empty shell has one too.", "What a shell has below the lowest energy that is counted, as in the 2s bands of N, O and F, is left out, so its count can be short.", "Energies are from the Fermi level, and states are counted down to −12 eV, or −17 for Ba 5p, In 5s and Te 5s. A shell may have gaps between its marks, so its centre is a mean and needn't be a level. Weight in a distant band can pull a mark far out, and the centre too.", "Densities of states are of both spins, and are converged to about 5%, except beside narrow peaks and in dips. Those at the Fermi level are averaged over about 0.1 eV, so beside a steep edge they take in its tail.", "The rest of the states lies in shells that aren't named, such as most elements' outer s, or in no orbital, as between the atoms. Most metals' empty p shells aren't projected on, so their neighbours' counts and shares take in part of that weight.", "The empty d shell of Ba is projected on for the shares, and not for the counts.", "The d shell of Ba is wide enough to take in part of the neighbours' states, so its weight at the Fermi level can be too high.", "These states are calculated without spin–orbit coupling, which would split Ba 5p, In 5p and Te 5p."], "caution": "The crystal's structure or ground state is in some doubt; see the notes after the results.", "structure": {"cell": {"a": 8.408}, "sites": [["Ba", "8c", 0.25, 0.25, 0.25], ["In", "4a", 0, 0, 0], ["Te", "4b", 0.5, 0.5, 0.5], ["O", "24e", 0.2587, 0, 0]], "relaxed_in": "r²SCAN", "starting_structure": "a calculated one from the Open Quantum Materials Database"}, "values": {"filled_shells": {"Ba 5p": {"electrons_per_atom": 5.9, "centre_eV": -13.45, "lower_mark_eV": -13.6, "upper_mark_eV": -12.8}, "In 5s": {"electrons_per_atom": 0.6, "centre_eV": -6.74, "lower_mark_eV": -10.5, "upper_mark_eV": -0.8}, "In 5p": {"electrons_per_atom": 0.7, "centre_eV": -6.04, "lower_mark_eV": -8.2, "upper_mark_eV": -3.1}, "Te 5s": {"electrons_per_atom": 1.1, "centre_eV": -10.26, "lower_mark_eV": -13.5, "upper_mark_eV": -0.6}, "Te 5p": {"electrons_per_atom": 1.4, "centre_eV": -7.7, "lower_mark_eV": -8.9, "upper_mark_eV": -5.8}, "O 2p": {"electrons_per_atom": 5.0, "centre_eV": -4.58, "lower_mark_eV": -7.3, "upper_mark_eV": -3.4}}, "states_at_the_fermi_level_per_eV_per_atom": 0.1, "mean_states_per_eV_per_atom_in_ranges_from_the_fermi_level": {"−1.5 to 0 eV": 0.055, "−0.3 to 0 eV": 0.093, "0 to 0.3 eV": 0.11, "0 to 1.5 eV": 0.07}, "shares_at_the_fermi_level_percent": {"O 2p": 49, "Te 5s": 28, "In 5p": 7, "In 5s": 6, "Te 5p": 1, "the rest": 8}, "states_at_the_fermi_level_per_eV_per_atom_of_its_element": {"Ba 5d": 0.002, "In 5s": 0.061, "In 5p": 0.069, "Te 5s": 0.28, "Te 5p": 0.014, "O 2p": 0.084}}, "ground_state": {"method": "r²SCAN", "program": "our DFT code", "energy_above_hull_meV_per_atom": 61, "magnetic_order": "none"}, "notes_on_the_results": {"notes": ["Within 1.5 eV of the Fermi level the density of states, per eV and atom and averaged over about 0.1 eV, is highest (0.16) at +0.65 eV. It stays above half of that from −0.28 to +0.78 eV. Unaveraged, it is under 0.002, as in a gap or a very light band, from about +0.83 to +1.28 eV.", "The remaining notes are on the crystal's structure and ground state.", "By the formula's charges, its Te has a partly filled s shell, so in the real crystal those ions may split into two valences and open a gap. In our tests BaBiO₃, SrBiO₃ and BiO₂ were metals with one Bi site, but had gaps in lower forms with two."]}, "run_times": {"this_property": ["Our DFT code, r²SCAN single point with density of states, 2 runs (10 atoms, 8×8×8 k-mesh, 14×14×14 k-mesh for the density of states): 23 to 25 s each on 4 vCPUs (AMD EPYC).", "Of these, the runs added for the analysis of the shells (methods run: r²SCAN) used 1.7 vCPU-minutes.", "Of these, the runs added for the analysis of the Fermi level (methods run: r²SCAN) used 92 vCPU-seconds.", "A calculation may also rest on runs that weren't added for it."]}}